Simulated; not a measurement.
{"formula": "RbInSiO4", "space_group": "P31c", "property": "relaxed structure and formation energy", "method": {"name": "r²SCAN", "program": "dft", "known_error": "On oxides and halides in our tests, it missed measured formation enthalpies by 0.07 eV per atom and volumes by 1% on average. Its competing phases and elements may have used any of our builds. Put on one zero, their energies agreed within 0.13 meV per atom in nine of ten, but about one magnetic run in fifty ended in another state."}, "notes": ["A learned potential took the relaxation's first steps, and DFT finished it. No distortion of lower symmetry was looked for, except any that an order of spins or orbitals brings, so the crystal may be unstable against one.", "The hull is built from a list of measured and predicted phases of these elements, in the same method. Most of those were relaxed by a learned potential and then loosely by DFT, which in a few left the potential's cell as it was.", "A label such as O1 counts that element's sites, in the structure's order.", "The formation energy is relative to bcc Rb, tetragonal In, diamond Si and O₂ molecules.", "Our list of phases has no other structure of this formula, so none was compared.", "The gap in r²SCAN is typically 20 to 30% too narrow, by our tests."], "values": {"formation_energy_eV_per_atom": -2.364, "energy_above_hull_meV_per_atom": 51, "cohesive_energy_eV_per_atom": 5.1, "band_gap_eV": 3.5, "gap_is_direct": true, "least_direct_gap_eV": 3.5, "density_g_per_cm3": 4.03, "volume_Å3_per_atom": 17.2, "magnetic_order": "none", "dimensions_of_bonding": 3, "is_polar": true, "nearest_neighbours_Å": {"Si–O": 1.62, "In–O": 2.03, "Rb–O": 3.01}, "neighbours": {"Rb": "9 O (3 at 3.01, 3 at 3.10 and 3 at 3.15 Å)", "In": "4 O at 2.03 Å [InO₄ tetrahedron, angles 104 to 114°]", "Si": "4 O (1 at 1.62 and 3 at 1.63 Å) [SiO₄ tetrahedron]", "O1": "1 Si at 1.62 Å, 1 In at 2.03 Å (Si–O–In 180°) and 3 Rb at 3.15 Å", "O2": "1 Si at 1.63 Å, 1 In at 2.03 Å (Si–O–In 129°) and 2 Rb at 3.01 and 3.10 Å"}, "shortest_distances_of_other_pairs_Å": {"In–Si": 3.31, "Rb–Si": 3.6, "Rb–In": 3.68}, "lowest_mixture_of_other_formulas": [{"formula": "Rb2Si2O5", "space_group": "P2_1/c", "share_of_atoms": 0.643, "formation_energy_eV_per_atom": -2.729, "structure_is_by_analogy": true}, {"formula": "In2O3", "space_group": "Ia-3", "share_of_atoms": 0.357, "formation_energy_eV_per_atom": -1.851, "structure_is_from": "the Materials Project"}], "energy_above_that_mixture_meV_per_atom": 51}, "structure": {"cell": {"a": 5.456, "c": 9.342}, "sites": [["Rb", "2a", 0, 0, 0], ["In", "2b", "1/3", "2/3", 0.2041], ["Si", "2b", "1/3", "2/3", 0.8139], ["O", "2b", "1/3", "2/3", 0.9871], ["O", "6c", 0.0504, 0.384, 0.7566]], "relaxed_in": "r²SCAN", "before_relaxation": {"source": "a calculated one, made by putting other elements into a structure from the Materials Project or the Crystallography Open Database and relaxing it with the learned potential PET-OMat", "space_group": "P31c", "cell": {"a": 5.548, "c": 9.432}, "sites": [["Rb", "2a", 0, 0, 0], ["In", "2b", "1/3", "2/3", 0.2049], ["Si", "2b", "1/3", "2/3", 0.8146], ["O", "2b", "1/3", "2/3", 0.9876], ["O", "6c", 0.05, 0.3875, 0.7573]]}}, "notes_on_the_results": {"notes": ["Through its 4 O, In shares corners with 4 Si. Through its 4 O, Si shares corners with 4 In. That count leaves out Rb.", "No moments survive from a start with parallel spins.", "The band gap is direct, at Γ."]}, "run_times": {"relaxation_and_ground_state": ["The learned potential PET-MAD, first guess at the structure, which DFT may not use (14 atoms): 13 s on 4 vCPUs (AMD EPYC).", "r²SCAN single point, 2 runs (14 atoms): 6 s (48 k-points, spin-polarised) and 9 s (196 k-points) on 4 vCPUs (AMD EPYC).", "r²SCAN relaxation (14 atoms, 48 k-points, 7 steps): 18 s on 4 vCPUs (Intel Xeon).", "r²SCAN single point with band energies, 2 runs (14 atoms, 48 k-points): 5 s (bands at 3 k-points) and 23 s (bands at 51 k-points) on 4 vCPUs.", "Together these used 4.9 vCPU-minutes."]}}